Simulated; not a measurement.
{"formula": "C10H10BaO8S2", "space_group": "C2/c", "property": "relaxed structure and formation energy", "method": {"name": "r²SCAN+rVV10", "program": "dft", "known_error": "On molecular and organic crystals with hydrogen in our tests, none with a Hubbard U, it put 14 formation energies 0.1 eV per atom below their measured enthalpies, and made volumes 5% too small, on average. Its competing phases and elements may have used any of our builds. Put on one zero, their energies agreed within 0.13 meV per atom in nine of ten, but about one magnetic run in fifty ended in another state."}, "notes": ["The hull is built from a list of measured and predicted phases of these elements, in the same method. Most of those were relaxed by a learned potential and then loosely by DFT, which in a few left the potential's cell as it was.", "The formation energy leaves out zero-point energy, which matters with so much hydrogen.", "An organic compound can lie far above the hull and still keep, since its bonds change only over high barriers.", "The groups are judged by their atoms' distances, and leave out bonds to metals.", "A label such as H1 counts that element's sites, in the structure's order.", "The formation energy is relative to bcc Ba, H₂ molecules, graphite, O₂ molecules and orthorhombic S₈.", "Our list of phases has no other structure of this formula, so none was compared.", "The gap in r²SCAN+rVV10 is typically 20 to 30% too narrow, by our tests."], "structure": {"cell": {"a": 22.504, "b": 5.662, "c": 10.086, "beta": 92.76}, "sites": [["Ba", "4e", 0, 0.1536, 0.25], ["H", "8f", 0.0684, 0.1153, 0.5194], ["H", "8f", 0.0559, 0.3447, 0.5983], ["H", "8f", 0.1556, -0.0056, 0.0963], ["H", "8f", 0.1621, 0.3221, 0.3135], ["H", "8f", 0.2302, 0.2628, 0.702], ["C", "8f", 0.177, 0.3757, 0.9366], ["C", "8f", 0.1949, 0.4334, 0.3647], ["C", "8f", 0.2022, 0.0307, 0.0837], ["C", "8f", 0.2189, 0.2253, 0.0057], ["C", "8f", 0.2441, 0.1127, 0.6449], ["O", "8f", 0.0425, 0.1832, 0.5839], ["O", "8f", 0.0701, 0.4849, 0.8484], ["O", "8f", 0.0825, 0.3353, 0.0746], ["O", "8f", 0.0937, 0.0692, 0.8876], ["S", "8f", 0.0997, 0.3136, 0.9364]], "relaxed_in": "r²SCAN+rVV10", "before_relaxation": {"source": "a measured one from the Crystallography Open Database", "space_group": "C2/c", "cell": {"a": 22.274, "b": 5.715, "c": 10.443, "beta": 92.56}, "sites": [["Ba", "4e", 0, 0.1555, 0.25], ["H", "8f", 0.062, 0.122, 0.532], ["H", "8f", 0.064, 0.312, 0.615], ["H", "8f", 0.1612, 0.0063, 0.0952], ["H", "8f", 0.1663, 0.345, 0.3247], ["H", "8f", 0.2319, 0.229, 0.6924], ["C", "8f", 0.1762, 0.3737, 0.9385], ["C", "8f", 0.1946, 0.4413, 0.3665], ["C", "8f", 0.2017, 0.0361, 0.0845], ["C", "8f", 0.2188, 0.2266, 0.0061], ["C", "8f", 0.244, 0.1025, 0.6438], ["O", "8f", 0.0494, 0.1768, 0.6008], ["O", "8f", 0.0687, 0.4887, 0.8573], ["O", "8f", 0.0807, 0.3357, 0.0735], ["O", "8f", 0.0904, 0.0769, 0.8917], ["S", "8f", 0.0979, 0.3157, 0.9402]]}}, "values": {"formation_energy_eV_per_atom": -0.764, "energy_above_hull_meV_per_atom": 160, "cohesive_energy_eV_per_atom": 5.01, "band_gap_eV": 3.1, "gap_is_direct": true, "least_direct_gap_eV": 3.1, "density_g_per_cm3": 2.38, "volume_Å3_per_atom": 10.35, "magnetic_order": "none", "covalent_groups_of_non_metals_per_formula_unit": {"H2O": 2, "C10H6O6S2": 1}, "dimensions_of_bonding": 3, "is_polar": false, "nearest_neighbours_Å": {"H–O": 0.97, "H–C": 1.08, "C–C": 1.37, "O–S": 1.45, "Ba–O": 2.74}, "neighbours": {"Ba": "8 O (4 at 2.74, 2 at 2.77 and 2 at 2.82 Å) [2 more O at 3.46 Å]", "H1 and H2": "1 O at 0.97 Å, facing 1 O at 1.80 to 1.93 Å (O–H···O 160 to 164°)", "H3, H4 and H5": "1 C at 1.08 Å", "C1": "2 C at 1.37 and 1.43 Å (122° apart) and 1 S at 1.77 Å", "C2, C3 and C5": "1 H at 1.08 Å and 2 C at 1.37 to 1.42 Å (C–C–C 120 to 121°)", "C4": "3 C (1 at 1.42, 1 at 1.43 and 1 at 1.44 Å)", "O1": "2 H at 0.97 Å (106° apart) and 1 Ba at 2.74 Å", "O2, O3 and O4": "1 S at 1.45 to 1.47 Å and 1 Ba at 2.74 to 2.82 Å", "S": "3 O (1 at 1.45 and 2 at 1.47 Å) and 1 C at 1.77 Å"}, "lowest_mixture_of_other_formulas": [{"formula": "H2O", "space_group": "R-3", "share_of_atoms": 0.484, "formation_energy_eV_per_atom": -1.067, "structure_is_from": "the Materials Project"}, {"formula": "C", "share_of_atoms": 0.323}, {"formula": "BaSO4", "space_group": "Pnma", "share_of_atoms": 0.145, "formation_energy_eV_per_atom": -2.515, "structure_is_from": "the Materials Project"}, {"formula": "BaS3", "space_group": "P-42_1m", "share_of_atoms": 0.032, "formation_energy_eV_per_atom": -1.321, "structure_is_from": "the Materials Project"}, {"formula": "S", "share_of_atoms": 0.016}], "energy_above_that_mixture_meV_per_atom": 160}, "measured": ["Measured at 295 K: a = 22.274 Å, b = 5.715 Å, c = 10.443 Å and β = 92.56° (Gao et al., Acta Crystallographica E, 2005; COD 2205297). The relaxed volume is 3.3% smaller. In the measured cell, the relaxed fractional coordinates put every atom but H within 0.24 Å of its measured place, and every H within 0.31 Å. A measured place of H is often rough, above all where it was found with X-rays, which hardly see H and put it too near the atom that it is bonded to."], "notes_on_the_results": {"notes": ["DFT reaches this structure both by itself and after a learned potential has taken the relaxation's first steps. No distortion of lower symmetry was looked for, except any that an order of spins or orbitals brings, so the crystal may be unstable against one.", "Through its 8 O, Ba shares corners with 6 S. Through its 3 O, S shares corners with 3 Ba. That count leaves out C.", "No moments survive from a start with parallel spins.", "The band gap is direct, at the zone-boundary point k = (0.5, 0.5, −0.5). Here k is in the reciprocal axes of the conventional cell."]}, "run_times": {"relaxation_and_ground_state": ["The learned potential PET-MAD, first guess at the structure, which DFT may not use (62 atoms): 37 s on 4 vCPUs (AMD EPYC).", "r²SCAN+rVV10 single point, 3 runs (62 atoms): from 15 s (16 k-points, spin-polarised) to 19 s (60 k-points) on 16 vCPUs (AMD EPYC), summing to 50 s.", "r²SCAN+rVV10 relaxation, 3 runs (62 atoms): from 12 s (16 k-points, 2 steps) to 35 s (16 k-points, 13 steps) on 16 vCPUs (AMD EPYC), summing to 70 s.", "r²SCAN+rVV10 single point with band energies, 2 runs (62 atoms, 16 k-points): 17 s (bands at 18 k-points) and 20 s (bands at 29 k-points) on 16 vCPUs (AMD EPYC).", "Together these used 44 vCPU-minutes."]}}